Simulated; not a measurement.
{"material": "amorphous Ni₆₇W₁₇Zr₁₆", "family": "amorphous metals", "design": {"base": "Ni", "second": "Zr", "second_percent": 16, "third": "W", "third_percent": 17, "fourth": null, "fourth_percent": 0}, "nominal_atomic_percent": {"Ni": 67.0, "W": 17.0, "Zr": 16.0}, "method": "The learned potential PET-MAD-S 1.6 cooled 6 melts of about 100 atoms (starting temperature 2000 to 2400 K) at 16 to 19 K/ps, with its pressure corrected to DFT's, to 45% of their starting temperature, and then to 300 K in a few ps. r²SCAN then relaxed each glass's atoms and volume at 0 K. So fast a quench leaves more disorder than a real glass has, and the composition may really crystallise or unmix. VASP then calculated the cells in r²SCAN at one k-point, without spin. A cell counts as relaxed if no force is over 0.15 eV/Å. For the moduli, our DFT code relaxed the atoms of each cell further, to a tolerance of 0.01 eV/Å, in r²SCAN at one k-point, at VASP's volume and with spin treated as in VASP. In the cells that gave moduli, no atom moved by more than 0.04 Å. Our DFT code then relaxed the atoms again under each of six strains, at ±1%. A cell gives no moduli if an atom then moves by over 0.15 Å. The cells that stay elastic may be stiffer than the others. A standard error from two or three cells can be far too small. One k-point is coarse for a metal, so a finer mesh could move the moduli either way. The moduli are Voigt's averages, an upper bound. Neighbours are counted within the mean of their solid-angle shells, and their means are over the atoms. The mean bond length is over all those pairs. The check against measurements used each kind of bond's median instead, and not this mean. In the list of neighbours alone, the pairs of W and Zr with any metal are instead counted up to the first minimum in each pair's radial distribution function, pooled over our metallic glasses: 3.42 Å for Ni–W, 3.74 Å for Ni–Zr, 3.74 Å for W–W, 4.02 Å for W–Zr and 4.18 Å for Zr–Zr. Those minima are broad, and cutoffs that were 0.1 Å shorter would lower the count around W by 2% and Zr by 2%. The longest of those pairs needn't touch. The solid-angle shells leave out a large atom's furthest neighbours, so the mean coordination number is under this list's average of 13.1, and the mean bond length is shorter than it would be over this list's pairs. Counts up to those minima weren't in the check against measurements. The formation energy is from the elements' crystals and molecules, whose runs had their own cutoff and k-meshes, with no correction.", "check_against_measurements": {"summary": "Against measurements on amorphous metals, this method's mean error, and its root-mean-square error in a change, were: density 3% high and 9% (31 cases); Young's modulus 9% low and 17% (58 cases, and 2 with no value). Over amorphous materials of all sorts, they were 1% high and 2% for 50 bond lengths, and 1% high and 13% for 53 coordination numbers. No formation energy or thermal conductivity was compared. Magnetisations were compared almost only for alloys rich in Fe, Co and Ni. The spins start parallel, so a dilute alloy can keep a moment here and really be no ferromagnet, as Co₄₅Y₅₅ did, with 0.12 T. Moduli for which DFT relaxed the atoms under strain, as here, weren't compared with measurements. In those that were, a learned potential proposed how the atoms shift, which relaxes them less fully, and so gives stiffer values. So this record's method is probably further below measured moduli, on average, than that comparison shows.", "properties": {"density": {"bar": "missed, with an error in a change of 9%, against a bar of 5.5% and 80% for predicting no change", "least_change_taken_as_resolved": "10%"}, "Young's modulus": {"bar": "unchecked", "least_change_taken_as_resolved": "22%"}}}, "density_g_per_cm3": {"mean": 10.671, "standard_error": 0.005, "cells": 6}, "youngs_modulus_gpa": {"mean": 124.678, "standard_error": 1.841, "cells": 3}, "mean_coordination": {"mean": 12.033, "standard_error": 0.036, "cells": 6}, "mean_bond_length_angstrom": {"mean": 2.679, "standard_error": 0.001, "cells": 6}, "formation_energy_ev_per_atom": {"mean": -0.087, "standard_error": 0.002, "cells": 6}, "reuss_lower_bound_on_youngs_modulus_gpa": 118.654, "neighbours": {"Ni": {"Ni": {"number": 6.726, "median_distance_angstrom": 2.519}, "W": {"number": 2.261, "median_distance_angstrom": 2.605}, "Zr": {"number": 2.816, "median_distance_angstrom": 2.757}}, "W": {"Ni": {"number": 8.912, "median_distance_angstrom": 2.605}, "W": {"number": 2.941, "median_distance_angstrom": 2.818}, "Zr": {"number": 2.549, "median_distance_angstrom": 3.216}}, "Zr": {"Ni": {"number": 11.792, "median_distance_angstrom": 2.757}, "W": {"number": 2.708, "median_distance_angstrom": 3.216}, "Zr": {"number": 2.771, "median_distance_angstrom": 3.481}}}, "notes_on_the_results": {"remarks": ["Cell 1 gave no elastic constants. An atom moved by over 0.15 Å under a strain of 1%, which doesn't count as elastic.", "Cell 4 gave no elastic constants. An atom moved by over 0.15 Å under a strain of 1%, which doesn't count as elastic.", "Cell 5 gave no elastic constants. An atom moved by over 0.15 Å under a strain of 1%, which doesn't count as elastic."]}, "run_times": ["melt and quench on the learned potential PET-MAD-S 1.6, 6 runs (100 atoms): 4,211 to 6,060 s each on 4 vCPUs (AMD EPYC, Intel Xeon).", "tight r²SCAN relaxation in our DFT code, 6 runs (100 atoms): 36 to 182 s each on 16 vCPUs (AMD EPYC, Intel Xeon).", "r²SCAN relaxations in our DFT code at a strain of each sign, 25 runs (100 atoms): 54 to 302 s each on 16 vCPUs (AMD EPYC, Intel Xeon)."]}